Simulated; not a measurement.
{"formula": "HfTiIn2", "space_group": "P4/mmm", "property": "relaxed structure and formation energy", "method": {"name": "r²SCAN", "program": "dft", "known_error": "On alloys and other crystals with few anions or none in our tests, it missed measured formation enthalpies by 0.05 eV per atom and volumes by 1.5% on average. Its competing phases and elements may have used any of our builds. Put on one zero, their energies agreed within 0.13 meV per atom in nine of ten, but about one magnetic run in fifty ended in another state."}, "notes": ["A learned potential took the relaxation's first steps, and DFT finished it. No distortion of lower symmetry was looked for, except any that an order of spins or orbitals brings, so the crystal may be unstable against one.", "The values with spin–orbit coupling rest on a further run, with no atom moved and the spins started along c. All the others leave it out.", "The hull is built from a list of measured and predicted phases of these elements, in the same method. Most of those were relaxed by a learned potential and then loosely by DFT, which in a few left the potential's cell as it was.", "In our tests the cohesive energies of 22 transition metals missed by 0.4 eV per atom on average, and a compound carries its elements' errors in proportion.", "The states at the Fermi level are averaged over about 0.1 eV.", "The formation energy is relative to hcp Hf, ω-Ti (lower in r²SCAN than its usual form) and tetragonal In.", "Our list of phases has no other structure of this formula, so none was compared.", "r²SCAN can give a metal moments that are too large, or that the real one lacks, and can choose the wrong order."], "caution": "Some of these results are doubtful; see the notes after them.", "values": {"formation_energy_eV_per_atom": -0.253, "energy_above_hull_meV_per_atom": 7, "cohesive_energy_eV_per_atom": 4.21, "band_gap_eV": 0.0, "states_at_fermi_level_per_eV_per_atom": 0.51, "unenhanced_sommerfeld_coefficient_mJ_per_K2_per_mol_of_atoms": 1.19, "density_g_per_cm3": 9.3, "volume_Å3_per_atom": 20.35, "magnetic_order": "antiferromagnetic", "kind_of_order_is_decided_in_this_method": true, "net_moment_μB_per_formula_unit": 0.0, "formation_energy_with_spin_orbit_eV_per_atom": -0.256, "band_gap_with_spin_orbit_eV": 0.0, "states_at_fermi_level_with_spin_orbit_per_eV_per_atom": 0.51, "dimensions_of_bonding": 3, "is_polar": false, "nearest_neighbours_Å": {"Ti–In": 3.02, "Hf–Hf": 3.05}, "neighbours": {"Hf": "4 Hf at 3.05 Å and 8 In at 3.12 Å [cuboctahedron]", "Ti": "8 In at 3.02 Å and 4 Ti at 3.05 Å [cuboctahedron]", "In": "4 Ti at 3.02 Å, 4 In at 3.05 Å and 4 Hf at 3.12 Å [cuboctahedron]"}, "lowest_mixture_of_other_formulas": [{"formula": "HfIn", "space_group": "P4/mmm", "share_of_atoms": 0.5, "formation_energy_eV_per_atom": -0.257, "structure_is_by_analogy": true}, {"formula": "TiIn", "space_group": "P4/mmm", "share_of_atoms": 0.5, "formation_energy_eV_per_atom": -0.263, "structure_is_from": "the Materials Project"}], "energy_above_that_mixture_meV_per_atom": 7}, "structure": {"cell": {"a": 3.052, "c": 8.741}, "sites": [["Hf", "1a", 0, 0, 0], ["Ti", "1b", 0, 0, 0.5], ["In", "2h", 0.5, 0.5, 0.2583]], "relaxed_in": "r²SCAN", "before_relaxation": {"source": "a calculated one from the Alexandria database", "space_group": "P4/mmm", "cell": {"a": 3.056, "c": 8.749}, "sites": [["Hf", "1a", 0, 0, 0], ["Ti", "1b", 0, 0, 0.5], ["In", "2h", 0.5, 0.5, 0.2608]]}}, "notes_on_the_results": {"notes": ["In its magnetic order, a distortion strains the crystal by up to 0.3%, which is averaged out in the structure that is given."]}, "run_times": {"relaxation_and_ground_state": ["The learned potential PET-MAD, first guess at the structure, which DFT may not use (4 atoms): 12 s on 4 vCPUs (AMD EPYC).", "r²SCAN single point, 19 runs: from 4 s (4 atoms, 384 k-points, light settings) to 45 s (16 atoms, 128 k-points, spin-polarised, light settings) on 4 vCPUs (AMD EPYC), summing to 4.2 min.", "r²SCAN single point, 6 runs (spin-polarised): from 10 s (16 atoms, 96 k-points, light settings) to 49 s (16 atoms, 640 k-points) on 16 vCPUs (AMD EPYC), summing to 2.1 min.", "r²SCAN relaxation, 5 runs (4 atoms, 432 k-points): from 12 s (5 steps) to 23 s (spin-polarised, 5 steps) on 4 vCPUs (AMD EPYC), summing to 92 s.", "r²SCAN relaxation, 11 runs (spin-polarised): from 10 s (8 atoms, 216 k-points, 5 steps) to 75 s (16 atoms, 640 k-points, 4 steps) on 16 vCPUs (AMD EPYC), summing to 5.9 min.", "r²SCAN single point with band energies (8 atoms, 1,280 k-points, bands at 250 k-points, spin-polarised): 29 s on 16 vCPUs (AMD EPYC).", "r²SCAN single point with density of states (8 atoms, 180 k-points, 1,440-point k-mesh for the density of states, spin-polarised): 14 s on 16 vCPUs (AMD EPYC).", "r²SCAN+SOC single point with density of states (8 atoms, 180 k-points, 1,440-point k-mesh for the density of states): 60 s on 16 vCPUs (AMD EPYC).", "Together these used 3.0 vCPU-hours."]}}